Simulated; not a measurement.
{"formula": "CuV2S4", "space_group": "Fd-3m", "property": "sound speeds, the Debye temperature, and rough estimates of the thermal conductivity", "method": {"name": "Christoffel's equation for sound, starting from the crystal as relaxed in BLYP", "program": "dft", "run_in": "BLYP", "by_quantity": ["Debye temperature, longitudinal speed of sound, transverse speed of sound: BLYP, from the elastic constants"], "in_general": "The elastic constants, from strained cells in the ground state's own method, give the speeds and the Debye temperature. Cahill's model gives the conductivity of a glass, and Slack's formula a rough one for the crystal, with no scattering calculated and the anharmonicity guessed from Poisson's ratio. In our test on 51 measured crystals, with r²SCAN's elastic constants, Slack's was typically off by a factor of 2.6, either way. The ground state's own program gives the stresses. Our own scripts fit the elastic constants to them, and apply the published formulas.", "caveats": ["The ground state's runs didn't search the filling of the open d or f shell, so a state of lower energy, perhaps with a gap, may have been missed."]}, "values": {"longitudinal_sound_speed_of_a_polycrystal_in_km/s": 5.71, "shear_sound_speed_of_a_polycrystal_in_km/s": 2.98, "Debye_mean_of_the_sound_speeds_in_km/s": 3.33, "highest_sound_speed_in_any_direction_in_km/s": 5.77, "lowest_sound_speed_in_any_direction_in_km/s": 2.87, "acoustic_impedance_of_a_polycrystal_in_MRayl": 22.0, "Debye_temperature_from_the_elastic_constants_in_K": 378, "least_lattice_thermal_conductivity_at_300_K_by_Cahill's_model_in_W/(m_K)": 0.84, "lattice_thermal_conductivity_at_300_K_by_Slack's_formula_in_W/(m_K)": null}, "structure": {"origin_choice": 2, "cell": {"a": 10.048}, "sites": [["Cu", "8a", 0.125, 0.125, 0.125], ["V", "16d", 0.5, 0.5, 0.5], ["S", "32e", 0.2568, 0.2568, 0.2568]], "relaxed_in": "BLYP", "starting_structure": "a calculated one from the Materials Project"}, "notes_on_the_results": {"notes": ["Sound, from the elastic constants by the DFT code's BLYP: in a polycrystal 5.71 km/s lengthwise and 2.98 in shear, from a bulk modulus of 80.0 GPa, a shear modulus of 34.1 GPa and a density of 3.85 g/cm³. Its acoustic impedance is 22.0 MRayl.", "The three waves' speeds in km/s are 5.64, 3.06 and 3.06 along a. Over all directions they range from 2.87 to 5.77.", "Debye temperature: 378 K, from a mean speed of 3.33 km/s, which is over the single crystal's directions and weights the slowest waves most.", "Cahill's model gives 0.84 W/(m K) at 300 K for the conductivity that its lattice would have as a glass, which is roughly the least that it could have.", "In BLYP it is a metal, whose electrons carry and scatter heat, so Slack's estimate is left out."]}, "run_times": {"this_calculation": ["BLYP relaxation in a fixed cell for the elastic constants, 5 runs (14 atoms, 10×10×10 k-mesh, spin-polarised): from 69 s (2 steps) to 9.0 min (6 steps) on 16 vCPUs (AMD EPYC), summing to 22 min."]}}